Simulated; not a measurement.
{"formula": "Ta4CN", "space_group": "C2/m", "property": "plasma frequency and Fermi velocity", "method": {"name": "r²SCAN", "program": "The DFT code and BoltzTraP2 26.3.1", "known_error": "In our tests on 28 metals, its plasma frequencies missed the measured ones by 13% in the median and were mostly too high, most of all in the magnets Fe and FeSn, at 1.7 and 2.6 times the measured."}, "notes": ["BoltzTraP2 interpolated the bands from 686 irreducible k-points. The sums over the Fermi surface are at 300 K, without spin–orbit coupling. The plasma frequency is Drude's, unscreened. All electrons are taken to have one mean free path λ, which isn't calculated. Correlations that make electrons heavier are left out."], "structure": {"cell": {"a": 11.169, "b": 3.1, "c": 5.368, "beta": 118.79}, "sites": [["Ta", "4i", 0.1279, 0, 0.797], ["Ta", "4i", 0.3736, 0, 0.706], ["C", "2a", 0, 0, 0], ["N", "2d", 0, 0.5, 0.5]], "relaxed_in": "r²SCAN", "starting_structure": "a calculated one from the Alexandria database"}, "values": {"plasma_frequency_eV": 5.53, "rms_fermi_velocity_1e5_m_per_s": 6.54, "resistivity_times_mean_free_path_1e-16_ohm_m2": 11.4, "lowest_plasma_frequency_eV": 5.21, "highest_plasma_frequency_eV": 5.95, "resistivity_times_mean_free_path_along_best_axis_1e-16_ohm_m2": 10.2, "resistivity_times_mean_free_path_along_worst_axis_1e-16_ohm_m2": 12.2}, "ground_state": {"method": "r²SCAN", "program": "dft", "energy_above_hull_meV_per_atom": 47, "magnetic_order": "none"}, "notes_on_the_results": {"notes": ["The plasma frequency is 5.95 eV at 9° from a, 5.42 at 9° from the normal to the ab plane and 5.21 along b, with a root mean square of 5.53.", "The resistivity times λ is 10.2 × 10⁻¹⁶ Ω m² at 11° from the normal to the bc plane, 11.9 at 11° from c and 12.2 along b, with a harmonic mean of 11.4."]}, "run_times": {"this_property": ["r²SCAN single point with band energies (6 atoms, 512 k-points, bands at 257 k-points): 15 s on 4 vCPUs (AMD EPYC).", "r²SCAN single point with band energies, 2 runs (6 atoms, 512 k-points): 6 s (bands at 320 k-points) and 10 s (bands at 686 k-points) on 16 vCPUs (AMD EPYC).", "BoltzTraP2, band interpolation and Boltzmann transport, 2 runs (6 atoms, 6 bands): 12 s (257 irreducible k-points) and 13 s (686 irreducible k-points) on 4 vCPUs (Intel Xeon).", "Together these used 6.9 vCPU-minutes."]}}